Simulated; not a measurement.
{"formula": "Cd0.75Mg0.25SiAs2", "space_group": "I-42d", "property": "random alloy", "of": {"alloy": "Cd1-xMgxSiAs2", "x": 0.25}, "method": {"name": "r²SCAN on a special quasirandom cell of 112 atoms, at 0 K and without the entropy of mixing; the gap is HSE06's without spin–orbit coupling, self-consistent on one k-point, plus what a dense mesh adds in the end members, and with degenerate band edges averaged", "program": "The DFT code, and icet 4.0 for the arrangement", "known_error": "In our tests on 14 alloys of tetrahedral semiconductors, the gap (with spin–orbit coupling, where that was calculated) was on average 0.2 eV narrower than the measured one (mostly at low temperature); outside the nitrides the bowing was on average 0.1 eV off, and usually too small; and six alloys' interaction parameters lay on average 0.03 eV from those fitted to phase diagrams, usually above."}, "notes": ["The gap with spin–orbit coupling is HSE06's, less the 0.04 eV that the coupling takes from the end members' gaps in r²SCAN, in proportion.", "The distances are means over each shared site's 4 nearest atoms.", "The formation energy is relative to hcp Cd, hcp Mg, diamond Si and black As (not its usual form)."], "values": {"band_gap_eV": 1.66, "band_gap_with_spin_orbit_eV": 1.62, "gap_type": "direct", "valence_top_at": "Γ", "conduction_bottom_at": "Γ", "bowing_at_this_x_eV": 0.13, "end_members_gaps_in_this_structure_eV": {"CdSiAs2": 1.43, "MgSiAs2": 1.81}, "mixing_energy_meV_per_atom": -0.5, "interaction_parameter_eV_per_shared_site": -0.012, "formation_energy_eV_per_atom": -0.259, "density_g_per_cm3": 4.68, "volume_Å3_per_atom": 23.8, "volume_above_vegards_law_percent": 0.0, "mean_nearest_neighbour_distances_Å": {"Cd–As": 2.65, "Mg–As": 2.61}}, "structure": {"cell": {"a": 5.915, "c": 10.883}, "sites": [[{"Cd": 0.75, "Mg": 0.25}, "4a", 0, 0, 0], ["Si", "4b", 0, 0, 0.5], ["As", "8d", 0.2896, 0.25, 0.125]], "relaxed_in": "r²SCAN", "starting_structure": "one between the relaxed CdSiAs2 and MgSiAs2, both begun in the structure of CdSiAs2, which is a calculated one from the Materials Project"}, "ground_state": {"method": "r²SCAN", "program": "dft", "energy_above_hull_meV_per_atom": 0}, "notes_on_the_results": {"notes": ["Two conduction states at Γ cross in this series. One is zinc blende's s-like state, which is the lower of the two in CdSiAs2. The cations' order folds the other to Γ from zinc blende's zone boundary, and it's the lower in MgSiAs2, whose least gap needn't be at Γ. This cell's edge is the s-like one, by an unfolding of its semilocal levels onto zinc blende, with the shift that HSE06 gives them in the end members. The bowing is taken between the end members' HSE06 gaps to that same state, which are 1.43 eV in CdSiAs2 and 2.46 in MgSiAs2.", "The structure is the supercell's average, in CdSiAs2's symmetry, and the atoms lie up to 0.06 Å from its sites. A learned potential took the relaxation's first steps, and DFT finished it."]}, "run_times": {"this_property": ["r²SCAN single point, 2 runs (8 atoms): 17 s (200 k-points) and 18 s (75 k-points, spin-polarised) on 4 vCPUs (Intel Xeon).", "r²SCAN relaxation (8 atoms, 75 k-points, 5 steps): 21 s on 4 vCPUs (Intel Xeon).", "r²SCAN single point with band energies, 2 runs (8 atoms, 75 k-points): 10 s (bands at 14 k-points) and 20 s (bands at 49 k-points) on 4 vCPUs (Intel Xeon).", "The learned potential PET-MAD, first guess at the structure, which DFT may not use (8 atoms): 10 s on 4 vCPUs (AMD EPYC).", "r²SCAN single point, 4 runs (8 atoms): from 8 s (75 k-points, spin-polarised) to 25 s (200 k-points) on 4 vCPUs, summing to 69 s.", "r²SCAN relaxation (8 atoms, 75 k-points, 5 steps): 9 s on 4 vCPUs (Intel Xeon).", "r²SCAN relaxation (112 atoms, 2×2×2 k-mesh, 4 steps): 3.5 min on 16 vCPUs (Intel Xeon).", "r²SCAN single point with band energies, 4 runs (8 atoms): from 6 s (14 k-points, bands at 5 k-points) to 24 s (75 k-points, bands at 38 k-points) on 4 vCPUs (Intel Xeon), summing to 53 s.", "r²SCAN single point with band energies (112 atoms, 1 k-point, bands at 1 k-point): 51 s on 16 vCPUs (Intel Xeon).", "The learned potential PET-MAD, relaxations of the shaken end members, with the choice of their supercell (112 atoms): 31 s on 4 vCPUs (Intel Xeon).", "HSE06 single point with band energies, 4 runs (8 atoms, bands at 5 k-points): from 23 s to 45 s (both of those: 75 k-points) on 16 vCPUs (Intel Xeon), summing to 2.4 min.", "icet and the learned potential PET-MAD, search for a special quasirandom structure, and its relaxation to start DFT from (112 atoms): 91 s on 4 vCPUs (AMD EPYC).", "r²SCAN+SOC single point with band energies, 2 runs (8 atoms, 14 k-points, bands at 5 k-points): 21 to 24 s each on 4 vCPUs (Intel Xeon).", "HSE06 single point with unfolded bands (112 atoms, 1 k-point, bands at 1 k-point): 33 min on 32 vCPUs (Intel Xeon).", "HSE06 single point with unfolded bands, 2 runs (8 atoms, 14 k-points, bands at 2 k-points): 97 s to 1.9 min each on 16 vCPUs (Intel Xeon).", "r²SCAN single point with unfolded bands, 3 runs (bands at 2 k-points): from 10 s (8 atoms, 14 k-points) to 8.0 min (112 atoms, 1 k-point) on 16 vCPUs (Intel Xeon), summing to 8.7 min.", "Together these used 23 vCPU-hours.", "Its runs, timed or not, include those on its pure end members."]}}